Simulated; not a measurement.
{"formula": "Ca2LaTaN4", "space_group": "Pmn2_1", "property": "elastic stiffness", "method": {"name": "r²SCAN, from the stresses under strains of about 1% with the atoms relaxed, at 0 K", "program": "dft", "known_error": "In our tests of r²SCAN on semiconductors and insulators without moments, the bulk modulus was typically 6% from the measured one (167 crystals), and the shear modulus 4%, mostly too high (57)."}, "notes": ["The constants are the independent ones, in Voigt's notation, with x along a and y in the plane of a and b.", "The first three moduli are a polycrystal's, as Hill's means of Reuss's and Voigt's bounds, and they give the sound speeds and the Debye temperature. The hydrostatic bulk modulus is a single crystal's, in the limit of zero pressure. The minimum conductivity is Cahill's estimate of what vibrations alone would carry in the same solid fully disordered, at high temperature, and isn't the crystal's.", "An elastically stable crystal can still have unstable vibrations.", "The values leave out spin–orbit coupling.", "The remaining notes are on the crystal's structure and ground state.", "The gap in r²SCAN is typically 20 to 30% too narrow, by our tests."], "caution": "Some of these results are doubtful; see the notes after them.", "structure": {"cell": {"a": 7.709, "b": 6.746, "c": 5.414}, "sites": [["Ca", "4b", 0.2468, 0.1661, 0], ["La", "2a", 0, 0.3498, 0.4983], ["Ta", "2a", 0, 0.6813, 0.0288], ["N", "2a", 0, 0.3929, 0.9641], ["N", "2a", 0, 0.6822, 0.3834], ["N", "4b", 0.2187, 0.8173, 0.9446]], "relaxed_in": "r²SCAN", "starting_structure": "a calculated one from the Alexandria database"}, "values": {"bulk_modulus_GPa": 92.8, "shear_modulus_GPa": 28.8, "young_modulus_GPa": 78.2, "poisson_ratio": 0.36, "elastically_stable": true, "elastic_constants_GPa": {"C11": 154, "C12": 104, "C13": 87.6, "C22": 144, "C23": 80.2, "C33": 83.4, "C44": 56.3, "C55": 58.3, "C66": 20.8}, "density_g_per_cm3": 5.38, "hydrostatic_bulk_modulus_GPa": 82.7, "bulk_modulus_bounds_GPa": [82.7, 103], "shear_modulus_bounds_GPa": [23.1, 34.4], "universal_anisotropy_index": 2.7, "bulk_over_shear_modulus": 3.23, "young_moduli_along_x_y_z_GPa": [56.0, 60.4, 27.7], "linear_compressibilities_along_x_y_z_per_TPa": [-1.11, 0.91, 12.3], "longitudinal_sound_speed_km_per_s": 4.94, "transverse_sound_speed_km_per_s": 2.31, "mean_sound_speed_km_per_s": 2.6, "debye_temperature_K": 298, "minimum_lattice_thermal_conductivity_W_per_m_K": 0.79}, "ground_state": {"method": "r²SCAN", "program": "dft", "energy_above_hull_meV_per_atom": 0, "magnetic_order": "none"}, "notes_on_the_results": {"notes": ["The crystal is so anisotropic that its polycrystal's shear modulus, and what follows from that, is only a rough guide."]}, "run_times": {"this_property": ["r²SCAN relaxation in a fixed cell for the elastic constants, 7 runs (16 atoms, 72 k-points): from 13 s to 39 s (both of those: 5 steps) on 16 vCPUs, summing to 2.5 min."]}}